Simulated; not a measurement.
{"formula": "La5Pt2", "space_group": "C2/c", "property": "electric field gradients and quadrupole couplings", "method": {"name": "r²SCAN", "program": "dft", "known_error": "These runs use the DFT code's usual PAW data, as the ground state did."}, "notes": ["The gradients are for atoms at rest. Vzz is the tensor's principal value of largest size. A coupling is the size of eQVzz/h, for the isotope's tabulated quadrupole moment Q (Stone, IAEA, INDC(NDS)-0833, 2021). A site's number counts its element's sites in the structure's order.", "Spin–orbit coupling is left out, which can move the gradients at and beside Pt. In our tests it moved some heavy elements' by next to nothing, and Bi's in Bi₂Se₃ by over half.", "We haven't compared a gradient at Pt with measurement, so the known error doesn't cover it.", "The gradients are those of the magnetic state, whose order, uneven filling of the orbitals or slight distortion can give a site a gradient or an asymmetry that the structure's symmetry forbids. Where it makes a site's atoms differ, the largest is given. An NQR line leaves out the hyperfine field of that order, which would split it."], "caution": "Some of these results are doubtful; see the notes after them.", "values": {"sites": {"La1": {"Vzz_1e21_V_per_m2": -5.88, "asymmetry": 0.13, "isotope": "139La", "quadrupole_coupling_size_MHz": 29.3, "highest_NQR_line_MHz": 6.26}, "La2": {"Vzz_1e21_V_per_m2": -9.34, "asymmetry": 0.19, "isotope": "139La", "quadrupole_coupling_size_MHz": 46.5, "highest_NQR_line_MHz": 9.93}, "La3": {"Vzz_1e21_V_per_m2": -7.56, "asymmetry": 0.61, "isotope": "139La", "quadrupole_coupling_size_MHz": 37.7, "highest_NQR_line_MHz": 7.76}, "Pt": {"Vzz_1e21_V_per_m2": 25.8, "asymmetry": 0.82, "Vzz_axis": "along c"}}}, "structure": {"cell": {"a": 17.659, "b": 6.857, "c": 7.366, "beta": 96.7}, "sites": [["La", "4e", 0, 0.0719, 0.25], ["La", "8f", 0.0934, 0.3966, 0.9239], ["La", "8f", 0.2172, 0.0665, 0.3234], ["Pt", "8f", 0.1099, 0.1952, 0.5807]], "relaxed_in": "r²SCAN", "starting_structure": "a calculated one from the Open Quantum Materials Database"}, "ground_state": {"method": "r²SCAN", "program": "dft", "energy_above_hull_meV_per_atom": 16, "magnetic_order": "ferromagnetic", "kind_of_order_is_decided_in_this_method": false}, "notes_on_the_results": {"notes": ["By Löwdin's projections in the DFT code, Pt's d orbitals hold 8.92 electrons, and dxy + dx²−y² − (dxz + dyz)/2 − dz² is +0.02, with z along the axis of Vzz. These counts move charge from anions to cations, so they compare only between sites with like neighbours, and to about 0.03 electron. A positive imbalance makes Vzz more positive, but uneven p orbitals, which aren't counted, often outweigh it.", "The gradient at Pt is what is left of large parts that cancel.", "At La1, La2 and La3, a coarser mesh of k-points may change the gradient by up to a quarter, or by 0.04 × 10²¹ V/m² where it is small.", "Where the asymmetry is near 1, Vzz's sign and axis say little.", "The remaining notes are on the crystal's structure and ground state.", "The magnetic order is undecided, since a rougher run with opposed spins, which are slight within the atomic spheres, ended near or below parallel spins and wasn't followed up. DFT often gives a metal weak moments that the real one lacks, so this one's may not be real."]}, "run_times": {"this_property": ["r²SCAN single point with electric field gradients (14 atoms, 480 k-points, spin-polarised): 20 min on 16 vCPUs (Intel Xeon).", "r²SCAN single point with electric field gradients on a coarser k-mesh as a check (14 atoms, 216 k-points, spin-polarised): 13 min on 16 vCPUs (Intel Xeon).", "r²SCAN single point (14 atoms, 216 k-points, spin-polarised): 8.8 min on 16 vCPUs (AMD EPYC).", "Together these used 11 vCPU-hours."]}}